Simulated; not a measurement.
{"formula": "Li2HgSnSe4", "space_group": "I-42m", "property": "refractive index and optical absorption", "method": {"name": "r²SCAN+rVV10 by independent particles, moved to HSE06's gap, without excitons, local fields, phonons or spin–orbit coupling", "program": "dft", "known_error": "In our tests on 54 crystals with direct gaps over 1.2 eV, it missed the refractive index measured below the gap by 3% on average, while Abbe numbers were about a quarter too high, and absorption near the edge was often only half the measured."}, "notes": ["If p, d or f levels of Hg form a band edge, spin–orbit coupling mixes them, which can shrink the spread between polarisations.", "The onsets share the error of HSE06's gap. In our tests on 150 semiconductors to which it gave 1 to 4 eV, HSE06 missed the measured gap by 0.3 eV on average, and was up to about 1 eV too narrow in ionic ones.", "The remaining notes are on the crystal's structure and ground state.", "The gap in r²SCAN+rVV10 is typically 20 to 30% too narrow, by our tests.", "With spin–orbit coupling a gap in r²SCAN+rVV10 is usually too narrow, so it needn't be nearer the real one than the gap without."], "caution": "Some of these results are doubtful; see the notes after them.", "values": {"refractive_index_at_long_wavelengths": 2.53, "electronic_permittivity": 6.38, "refractive_index_at_589_nm": 2.87, "refractive_index_at_589_nm_by_polarisation": {"across c": 2.88, "along c": 2.87}, "birefringence_at_long_wavelengths": 0.026, "birefringence_at_589_nm": 0.01, "abbe_number": null, "onset_of_direct_absorption_at_1_per_μm_eV": 1.82, "onset_above_band_gap_eV": 0.04, "onset_of_direct_absorption_at_10_per_μm_eV": 2.77, "direct_absorption_at_589_nm_per_μm": 3.9, "efficiency_of_an_ideal_solar_cell_0.5_μm_thick_by_direct_absorption_percent": 25.5}, "structure": {"cell": {"a": 5.92, "c": 11.741}, "sites": [["Li", "4d", 0, 0.5, 0.25], ["Hg", "2a", 0, 0, 0], ["Sn", "2b", 0, 0, 0.5], ["Se", "8i", 0.2397, 0.2397, 0.3675]], "relaxed_in": "r²SCAN+rVV10", "starting_structure": "a calculated one, made by putting other elements into a structure from the Materials Project or the Crystallography Open Database and relaxing it with the learned potential PET-OMat"}, "ground_state": {"method": "r²SCAN+rVV10", "program": "dft", "energy_above_hull_meV_per_atom": 0, "magnetic_order": "none"}, "notes_on_the_results": {"notes": ["Every transition is moved up by 0.52 eV, which makes the least direct gap 1.78 eV, as in HSE06. That is also its band gap.", "The transition across r²SCAN+rVV10's least direct gap, at Γ, is allowed: its Kane energy 2|p|²/m is 4.30 eV, as a mean over polarisations (6.4 across c and 0.00 along c). That is summed over the 2 transitions within about 0.03 eV of the lowest. Another strong transition lies only 0.13 eV higher, and isn't counted.", "Some polarisation reaches 1 per μm at 1.80 eV, and at 1.93 eV all of them do, a spread of 0.13 eV. By axis, it is first reached at 1.80 eV across c and 1.93 eV along c.", "Up to 9 eV, the mean ε₂, smoothed by 0.1 eV, has peaks of 6.6 at 3.2 eV, 5.9 at 4.5 eV, 7.5 at 5.9 eV and 8.0 at 7.6 eV.", "Light of 589 nm lies above the direct gap, so the index there is the real part of a complex one, which we haven't tested and which can change fast with the wavelength. The mean index rises by 0.1251 from 656 to 486 nm, for an Abbe number of 15.0, which doesn't count, since the crystal absorbs at or near those wavelengths.", "Sunlight (AM1.5G) offers 20.2 mA/cm² above the band gap of 1.78 eV, of which a film 500 nm thick on a mirror, with no reflection at its front, absorbs 18.8. With only the radiative loss of a perfect absorber with that gap, a film's efficiency would be 25.5%.", "Spin–orbit coupling, which is left out, narrows the least direct gap by 0.14 eV, and may move the onsets by as much."]}, "run_times": {"this_property": ["HSE06 single point with band energies (8 atoms, 75 k-points, bands at 3 k-points): 20 s on 16 vCPUs (AMD EPYC 9R45).", "r²SCAN+rVV10 single point with independent-particle optics (8 atoms, 75 k-points, 90 bands, k·p interpolation between the k-points): 33 s on 4 vCPUs (AMD EPYC).", "r²SCAN+rVV10 single point with independent-particle optics (8 atoms, 75 k-points, 1 k-point for the optics, 13 empty bands): 22 s on 4 vCPUs (AMD EPYC).", "Together these used 9.0 vCPU-minutes."]}}